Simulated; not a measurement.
{"formula": "Co2SnTa4Se12", "space_group": "C2/m", "property": "one free layer's structure and bands, and the energy to peel it off the crystal", "method": {"name": "r²SCAN+rVV10", "program": "dft", "known_error": "In our tests its exfoliation energies lay within the wide scatter of measurements for three crystals and 35% under the one measurement for a fourth, and of gapless layers only graphene has been compared, whose work function it put 0.3 eV too low."}, "notes": ["The layer's values leave out spin–orbit coupling.", "The shortest contact between the crystal's layers is Se–Se.", "The layer was relaxed with about 14 Å of vacuum between its images, keeping its symmetry, and wasn't tested for distortions or unstable vibrations. Its cell is converged to about 0.3% by its stress, with any steps made between relaxations in fixed cells.", "The space group and the ground state are the bulk crystal's, as are the sizes of the errors in the later notes, though their warnings about the method hold for the layer too."], "caution": "Some of these results are doubtful; see the notes after them.", "structure": {"free_layer": {"layer_group_in_its_standard_setting": "c2/m11", "cell": {"a": 3.379, "b": 19.114, "gamma": 95.07}, "columns": ["element", "x", "y", "height_Å"], "atoms": [["Co", 0.8527, 0.7054, -1.243], ["Co", 0.1473, 0.2946, 1.243], ["Sn", 0.0, 0.0, 0.0], ["Ta", 0.4155, 0.831, -0.729], ["Ta", 0.294, 0.5879, -0.575], ["Ta", 0.706, 0.4121, 0.575], ["Ta", 0.5845, 0.169, 0.729], ["Se", 0.3743, 0.7487, -2.676], ["Se", 0.7994, 0.5989, -2.453], ["Se", 0.9517, 0.9034, -2.148], ["Se", 0.2255, 0.451, -1.255], ["Se", 0.0677, 0.1354, -1.143], ["Se", 0.6458, 0.2916, -0.461], ["Se", 0.3542, 0.7084, 0.461], ["Se", 0.9323, 0.8646, 1.143], ["Se", 0.7745, 0.549, 1.255], ["Se", 0.0483, 0.0966, 2.148], ["Se", 0.2006, 0.4011, 2.453], ["Se", 0.6257, 0.2513, 2.676]], "relaxed_in": "r²SCAN+rVV10"}, "bulk_crystal": {"cell": {"a": 13.168, "b": 3.383, "c": 19.933, "beta": 106.99}, "sites": [["Co", "4i", 0.2386, 0, 0.292], ["Sn", "2a", 0, 0, 0], ["Ta", "4i", 0.2525, 0, 0.5903], ["Ta", "4i", 0.3596, 0, 0.8328], ["Se", "4i", 0.0163, 0, 0.8632], ["Se", "4i", 0.1325, 0, 0.4545], ["Se", "4i", 0.1738, 0, 0.7529], ["Se", "4i", 0.2106, 0, 0.0917], ["Se", "4i", 0.3827, 0, 0.3959], ["Se", "4i", 0.391, 0, 0.7081]], "relaxed_in": "r²SCAN+rVV10", "starting_structure": "a calculated one from the Open Quantum Materials Database"}}, "values": {"exfoliation_energy_meV_per_Å2": 20.8, "exfoliation_energy_meV_per_atom": 71, "layer_band_gap_eV": 0.0, "layer_states_at_fermi_level_per_eV_per_atom": 0.13, "layer_band_overlap_eV": 0.07, "layer_work_function_eV": 5.41, "layer_magnetic_order": "none", "layer_thickness_between_outermost_nuclei_Å": 5.35, "layer_strain_when_freed_percent": {"least": -0.2, "greatest": -0.1}, "layer_spacing_in_the_crystal_Å": 6.58, "shortest_contact_between_layers_Å": 3.43}, "ground_state": {"method": "r²SCAN+rVV10", "program": "dft", "energy_above_hull_meV_per_atom": 25, "magnetic_order": "none"}, "notes_on_the_results": {"notes": ["The layer's bands overlap only slightly, and the method makes gaps too narrow, so the real layer may have one.", "The remaining notes are on the crystal's structure and ground state.", "The ground state's bands, in r²SCAN+rVV10, touch or overlap only slightly, and that functional can close a real gap."]}, "run_times": {"this_property": ["r²SCAN+rVV10 single point, 13 runs (19 atoms): from 23 s (48 k-points, cell with vacuum) to 3.2 min (480 k-points) on 16 vCPUs, summing to 25 min.", "r²SCAN+rVV10 relaxation in a fixed cell, 4 runs (19 atoms, 48 k-points, cell with vacuum): from 71 s (6 steps) to 81 s (5 steps) on 16 vCPUs (Intel Xeon), summing to 5.2 min.", "r²SCAN+rVV10 single point with band energies, 3 runs (19 atoms, 48 k-points, cell with vacuum): from 71 s (bands at 51 k-points) to 2.6 min (bands at 89 k-points) on 16 vCPUs (Intel Xeon), summing to 6.1 min.", "Together these used 9.7 vCPU-hours."]}}